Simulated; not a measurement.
{"step": "Si–H + H₂O → Si–OH + H₂", "site": "a dangling bond on Si, backed by two Si and one O", "place": "0.5 Å into the Si from interface 4, the lower (001) face of Si under SiO₂", "stack": "HfO₂/SiO₂ on Si(001)", "series": ["a molecule that takes the H off one passivated site (at H114, a dangling bond on Si, backed by two Si and one O) in a stack of HfO₂/SiO₂ on Si(001), by the molecule", "the step X–H + H₂O → X–OH + H₂ (X is the site's own atom), at the dangling bonds in a stack of HfO₂/SiO₂ on Si(001)", "X–H + H₂O → X–OH + H₂ (X is the site's own atom), at the dangling bond that H114 leaves in a stack of HfO₂/SiO₂ on Si(001), and in stacks of the same bonding, by the channel's share of Ge"], "model": "The clean cell has 289 atoms and is 10.9 × 10.9 Å in the plane. It repeats 16 Å of Si, 6 Å of amorphous SiO₂, 10 Å of amorphous HfO₂ and 6 Å of amorphous SiO₂, with no vacuum. The cell is a periodic stack of 16 Å of Si(001), at its own r²SCAN lattice in the plane, and 10 Å of amorphous HfO₂, of about 9.5 g/cm³, with 6 Å of amorphous SiO₂ between them on each side. The channel's two faces have 24 Si–O and 4 Si–H bonds, and 2 Si–Si between their own atoms. The film has just enough oxygen to close every shell. The learned potentials NEP89 and PET-MAD melted the film and cooled it over about 160 ps, with restraints that kept the faces' chosen bonds, the layers and a small dipole, and kept it from crystallising. It was chosen from several such quenches for a clean gap and a weak field in the channel, in r²SCAN. r²SCAN made and undid 24 defects in it, to let it settle, and relaxed its atoms and its period. A real interface has many local structures, and this is only one model.", "method": "Plane-wave PAW DFT in our DFT code, with waves that fade out about a cutoff of 510 eV and end at 561, the one k-point (¼, ¼, ¼) and 0.01 eV of Gaussian smearing. A model of springs sketched routes for this step, with its possible partners and the sides from which they meet. A learned potential followed those, and proposed 4 routes. The meta-GGA r²SCAN took a single point at each one's top, and relaxed the ends of each, with all atoms free in a fixed lattice. It ran a climbing-image nudged elastic band of five inner images on 3 of them, and the one with about the lowest top is given, with a preference for the named bonds and for low ends. The screened hybrid HSE06 then relaxed that route's ends and band again. The values in the double range-separated hybrid HISS are single points on HSE06's structures. The values in r²SCAN+rVV10 and the GGA RPBE are single points on r²SCAN's structures. The periodic images of each stage's fitted dipole are removed by this study's own model of layered dielectrics. Every functional's start, top and end were solved with a search for lower electronic states. This is one step at one site of one model, and another mechanism can be lower. The energies have no vibrations, tunnelling or temperature.", "known_errors": "Against 10 measured activation energies of H₂'s reaction with dangling bonds and of the H's loss, with zero-point terms, HSE06 was 0.35 eV off on average (16% of their size). That missed our marks, but beat predicting no change between like cases. The others' mean misses were: HISS 0.36 eV (17%), r²SCAN 0.39 eV (18%). At the Si and Ge of a channel, its barriers counted from H₂ in the gas were on average 0.33 eV too low (21%), and its energies to free an H atom 0.48 eV too high (18%). Some of the measured barriers count from H₂ dissolved in the oxide, which could move that first error by 0.1 eV (6%) either way. Those are all in Si, SiGe, SiC or SiO₂, and no other material's, passivant's or step's energy was checked. In 162 cases drawn at random, a wider search from another seed found a top over 0.1 eV lower in r²SCAN for 11, by up to 1.05 eV (65% of its barrier). In 124 cases, VASP's r²SCAN barrier on the same structures differed by 0.01 eV on average (0.9%).", "notes": ["In HSE06 the molecule starts bonded to Hf266, 1.16 eV under the separated parts, so the barrier from the start includes freeing it from there.", "In r²SCAN the path passes a well of at least 0.24 eV, so it is more than one step, and only one of its tops was climbed.", "In r²SCAN another route's end, with the products placed otherwise, lies 0.60 eV under this one's, so the barrier from there is that much higher."], "conventions": "The reaction energy is the end's less the start's. Each is this route's own local minimum, with the reactants or the products side by side, and their lowest form can lie well under it. Atoms keep their numbers in the clean stack, but for added ones and the site's own H, which follow those, and z runs across the layers. Each near atom is given in one periodic image, so a bond may cross the cell's edge. An IAO charge is an atom's charge in our DFT code's intrinsic atomic orbitals.", "bonds_in_HSE06": {"broken": ["Si4–H290", "Hf266–O291", "O291–H293"], "formed": ["Si4–O291", "H290–H293"]}, "barrier_eV": {"HSE06": 2.41, "HISS": 2.6, "r²SCAN": 2.41, "r²SCAN+rVV10": 2.43, "RPBE": 2.26}, "reverse_barrier_eV": {"HSE06": 1.4, "HISS": 1.53, "r²SCAN": 1.41, "r²SCAN+rVV10": 1.4, "RPBE": 1.33}, "reaction_energy_eV": {"HSE06": 1.01, "HISS": 1.06, "r²SCAN": 1.0, "r²SCAN+rVV10": 1.03, "RPBE": 0.93}, "eV over the neutral passivated site alone and H₂O in the gas": {"start": {"HSE06": -1.16, "HISS": -1.3, "r²SCAN": -1.36, "r²SCAN+rVV10": -1.58, "RPBE": -0.68}, "top": {"HSE06": 1.25, "HISS": 1.3, "r²SCAN": 1.05, "r²SCAN+rVV10": 0.85, "RPBE": 1.59}, "end": {"HSE06": -0.15, "HISS": -0.23, "r²SCAN": -0.36, "r²SCAN+rVV10": -0.54, "RPBE": 0.25}}, "agreement_of_the_functionals": {"spread_of_the_barrier": "0.34 eV, or 14% of HSE06's barrier", "all_give_the_reaction_energy_one_sign": true}, "paths": {"HSE06": {"distance_along_it_angstrom": [0.0, 1.77, 3.48, 5.08, 6.67, 7.81, 8.87], "uncorrected_energy_eV": [0.0, 0.19, 0.84, 1.51, 2.41, 1.14, 1.0], "lengths_angstrom": {"Si4–H290": [1.5, 1.49, 1.49, 1.51, 1.73, 2.22, 2.3], "Si4–O291": [4.08, 3.77, 3.37, 2.02, 1.78, 1.65, 1.65], "Hf266–O291": [2.25, 2.29, 3.23, 3.84, 3.98, 3.98, 4.26], "H290–H293": [3.16, 2.47, 1.92, 2.25, 1.11, 0.75, 0.75], "O291–H293": [0.97, 0.96, 0.96, 0.96, 1.15, 2.0, 2.19]}}, "r²SCAN": {"distance_along_it_angstrom": [0.0, 1.83, 3.53, 4.85, 6.34, 8.0, 9.88], "uncorrected_energy_eV": [0.0, 0.19, 1.12, 0.87, 1.54, 2.42, 1.0], "lengths_angstrom": {"Si4–H290": [1.5, 1.49, 1.48, 1.49, 1.5, 1.72, 2.3], "Si4–O291": [4.06, 3.82, 3.11, 3.32, 2.04, 1.8, 1.65], "Hf266–O291": [2.24, 2.28, 3.27, 3.35, 3.85, 3.98, 4.24], "H290–H293": [3.11, 2.75, 3.03, 1.95, 2.29, 1.12, 0.75], "O291–H293": [0.97, 0.97, 0.96, 0.96, 0.96, 1.15, 2.2]}}}, "hydrogen's_vibrations_in_r²SCAN": {"moving_atoms_with_all_others_held": ["H290", "H293"], "harmonic_modes_per_cm": {"start": [520, 640, 773, 1137, 2067, 3515], "top": ["1344i", 511, 990, 1145, 1663, 1952], "end": [240, 313, 479, 640, 709, 4294]}, "zero_point_energy_to_add_eV": {"barrier": {"H": -0.148, "D": -0.105}, "reverse_barrier": {"H": -0.026, "D": -0.018}, "reaction_energy": {"H": -0.122, "D": -0.087}}}, "rates": {"about": "Estimates as (kT/h) exp(−barrier/kT), with any zero-point term above, and with no entropy or tunnelling. They are for atoms that already lie as at that end, so the supply of a reactant isn't in them. A barrier under 0.15 eV has none, nor has a path with no top between its ends, or an end that is held or that lies over a dip. The isotope ratio is from the harmonic partition functions of the modes above. An error of 0.1 eV is a factor of 18 at 125 °C, and of 6 at 400 °C.", "forward at 125 °C": {"log10_per_second": {"HSE06": -15.7, "HISS": -18.1, "r²SCAN": -15.7, "r²SCAN+rVV10": -16.0, "RPBE": -13.8}, "spread_in_decades": 4.3, "rate_over_that_with_D_for_every_moving_H": 4.0}, "forward at 400 °C": {"log10_per_second": {"HSE06": -3.8, "HISS": -5.2, "r²SCAN": -3.8, "r²SCAN+rVV10": -3.9, "RPBE": -2.7}, "spread_in_decades": 2.5, "rate_over_that_with_D_for_every_moving_H": 2.5}, "reverse at 125 °C": {"log10_per_second": {"HSE06": -4.5, "HISS": -6.1, "r²SCAN": -4.6, "r²SCAN+rVV10": -4.5, "RPBE": -3.6}, "spread_in_decades": 2.5, "rate_over_that_with_D_for_every_moving_H": 2.2}, "reverse at 400 °C": {"log10_per_second": {"HSE06": 2.9, "HISS": 1.9, "r²SCAN": 2.8, "r²SCAN+rVV10": 2.9, "RPBE": 3.4}, "spread_in_decades": 1.5, "rate_over_that_with_D_for_every_moving_H": 2.0}}, "electrons_in_HSE06": {"gap of Si, eV": 1.13, "start": {"iao_charges": {"H290": -0.16, "O291": -0.69, "H292": 0.43, "H293": 0.42, "Si4": 0.7}}, "top": {"iao_charges": {"H290": -0.23, "O291": -0.75, "H292": 0.4, "H293": 0.34, "Si4": 0.92}}, "end": {"iao_charges": {"H290": -0.04, "O291": -0.85, "H292": 0.4, "H293": 0.07, "Si4": 1.07}}}, "ends_in_HSE06": {"start": [{"atom": "H290", "bonds_angstrom": {"Si4": 1.499}}, {"atom": "O291", "bonds_angstrom": {"H292": 0.964, "H293": 0.971, "Hf266": 2.246}, "bond_angles_degrees": [109.9, 122.8, 123.5]}, {"atom": "H292", "bonds_angstrom": {"O291": 0.964}}, {"atom": "H293", "bonds_angstrom": {"O291": 0.971}}, {"atom": "Si4", "bonds_angstrom": {"H290": 1.499, "O110": 1.633, "Si10": 2.335, "Si15": 2.345}, "bond_angles_degrees": [104.8, 105.2, 107.0, 111.5, 112.8, 114.7]}], "end": [{"atom": "H290", "bonds_angstrom": {"H293": 0.75}}, {"atom": "O291", "bonds_angstrom": {"H292": 0.967, "Si4": 1.651}, "bond_angles_degrees": [107.9]}, {"atom": "H292", "bonds_angstrom": {"O291": 0.967}}, {"atom": "H293", "bonds_angstrom": {"H290": 0.75}}, {"atom": "Si4", "bonds_angstrom": {"O110": 1.622, "O291": 1.651, "Si10": 2.35, "Si15": 2.368}, "bond_angles_degrees": [101.0, 101.6, 103.0, 112.0, 117.6, 118.1]}]}, "near_atoms_in_HSE06_angstrom": {"start": {"H293": [0.34, -0.28, -2.84], "H290": [-0.16, -0.4, 0.27], "O291": [-0.52, -0.62, -2.55], "Si4": [-0.79, -0.97, 1.51], "H292": [-0.57, -0.61, -1.59], "O152": [0.26, 2.48, -1.35], "O115": [2.21, 1.73, 0.19], "O110": [-1.87, -2.1, 1.01], "Si185": [1.88, 2.19, -1.31], "Si10": [-2.06, 0.61, 2.68], "O199": [2.31, 0.99, -2.32], "Si15": [0.76, -2.15, 2.81], "O155": [-2.6, -2.34, -2.03], "Si5": [2.64, 2.35, 1.64], "O108": [3.44, -2.22, 1.27], "Si13": [0.8, 3.33, 2.72], "Si18": [-0.6, 1.93, 4.04], "Si14": [3.61, 0.57, 2.77], "Si23": [2.16, -0.76, 4.1], "Si3": [-2.89, -3.3, 1.43], "O192": [0.68, -2.45, -4.27], "Hf266": [-1.84, -1.92, -3.83], "O267": [-1.74, 2.04, -4.03], "O134": [1.55, -0.06, -4.47], "Si211": [2.5, 1.17, -3.95], "O187": [-2.86, -0.11, -4.23], "O113": [-3.12, -4.09, 0.03], "Si203": [-3.55, -3.53, -1.44], "Si19": [-3.35, -0.81, 4.06], "O210": [1.9, 2.61, -4.25], "Si166": [1.85, -1.56, -5.02], "Si20": [-0.54, -3.54, 4.18], "Si29": [0.75, 0.58, 5.44], "O145": [-1.19, -3.94, -3.9], "O219": [-1.48, -1.41, -5.92]}, "top, those over 0.1 Å from the start": {"H293": [0.0, 0.0, 0.0], "H290": [0.32, 0.34, 1.01], "O291": [-0.53, -0.96, -0.34], "H292": [-1.26, -1.25, -0.93], "O110": [-1.94, -2.1, 1.3], "O155": [-2.41, -2.25, -2.01], "Si3": [-2.93, -3.35, 1.51], "O192": [0.59, -2.34, -4.14], "Hf266": [-1.84, -1.98, -3.96], "O134": [1.55, 0.02, -4.57], "O187": [-2.7, -0.1, -4.19], "O113": [-3.03, -4.03, 0.03], "Si203": [-3.42, -3.43, -1.43]}, "end, those over 0.1 Å from the start": {"H293": [0.86, 0.56, 1.15], "H290": [0.68, 0.61, 1.88], "O291": [-0.44, -0.65, -0.13], "Si4": [-0.88, -1.02, 1.42], "H292": [-1.0, -1.16, -0.73], "O115": [2.32, 1.79, 0.15], "O110": [-2.02, -2.14, 1.17], "O155": [-2.42, -2.33, -2.01], "Si3": [-2.99, -3.4, 1.49], "O192": [0.59, -2.35, -4.13], "Hf266": [-1.85, -1.99, -3.92], "O134": [1.55, 0.01, -4.56], "O187": [-2.71, -0.11, -4.17], "Si203": [-3.45, -3.49, -1.43]}}, "other_routes_in_r²SCAN": ["Its top lies 0.02 eV over the given one's.", "Its top lies 0.13 eV over the given one's."], "run_times": ["r²SCAN relaxation in our DFT code (289 atoms): 156 s on 16 vCPUs (AMD EPYC).", "r²SCAN single point with a search for lower states in our DFT code, 4 runs (289 to 292 atoms): 184 to 251 s each on 32 vCPUs (AMD EPYC).", "sketches of the reaction's routes from a model of springs: 4 s on 2 vCPUs (AMD EPYC).", "searches for saddles and their ends with a learned potential, and not DFT (292 atoms): 92 s on one shared H100.", "r²SCAN single point in our DFT code, 4 runs (292 atoms): 72 to 77 s each on 16 vCPUs (AMD EPYC).", "r²SCAN relaxation of a reaction's end in our DFT code, 8 runs (292 atoms): 171 to 258 s each on 16 vCPUs (AMD EPYC).", "r²SCAN elastic band in our DFT code, 3 runs (292 atoms): 1,199 to 1,829 s each on 32 vCPUs (AMD EPYC).", "HSE06 relaxation in our DFT code (289 atoms): 481 s on 32 vCPUs (AMD EPYC).", "HSE06 single point with a search for lower states in our DFT code, 2 runs (289 to 292 atoms): 74 to 76 s each on one H100.", "HSE06 relaxation of a reaction's end in our DFT code, 2 runs (292 atoms): 378 to 389 s each on 32 vCPUs (AMD EPYC).", "HSE06 elastic band in our DFT code (292 atoms): 261 s on one H200.", "HSE06 single point with a search for lower states in our DFT code, 2 runs (292 atoms): 70 to 73 s each on one H200.", "HISS single point with a search for lower states in our DFT code, 4 runs (289 to 292 atoms): 88 to 110 s each on one H200.", "RPBE single point with a search for lower states in our DFT code, 4 runs (289 to 292 atoms): 82 to 116 s each on 32 vCPUs (AMD EPYC).", "r²SCAN+rVV10 single point with a search for lower states in our DFT code, 4 runs (289 to 292 atoms): 104 to 123 s each on 32 vCPUs (AMD EPYC).", "r²SCAN displacements of hydrogen in our DFT code, 3 runs (292 atoms): 414 to 508 s each on 16 vCPUs (AMD EPYC)."]}